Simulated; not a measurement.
{"material": "rutile TiO₂ with 1 Al for Ti and 1 Ta for Ti in 8 formula units, in the lowest arrangement found, as a (110) film clamped to the lattice of SnO₂", "wanted": "its permittivity, soft modes and gap, as a capacitor's dielectric", "series": ["rutile TiO₂ with 1 Al for Ti and 1 M for Ti in 8 formula units, in the lowest arrangement found, as a (110) film clamped to the lattice of SnO₂: M changes", "rutile TiO₂ with 1 Al for Ti in 8 formula units, made neutral, in the lowest arrangement found, as a (110) film clamped to the lattice of SnO₂: what makes it neutral changes", "rutile TiO₂ with 1 Al for Ti and 1 Ta for Ti in 8 formula units, in the lowest arrangement found, as a (110) film clamped to the lattice of an electrode: the electrode changes", "rutile TiO₂ with 1 Al for Ti and 1 Ta for Ti in 8 formula units, in the lowest arrangement found, as a (hkl) film clamped to the lattice of SnO₂: the film's plane changes"], "method": "Plane-wave PAW DFT in VASP 6.6.1 (a patched build, r10), at 0 K and without spin, in a neutral periodic cell, Ti₆AlTaO₁₆. It has a cutoff of 600 eV, mostly the GW potentials, a correction for Pulay stress, and 16 k-points, moved a quarter of a step off Γ. The learned potential PET-MAD relaxed all 4 distinct arrangements of the added and missing atoms, and the film keeps the stress-free cell's. It then searched for distortions from 33 shaken starts, and PBEsol relaxed its lowest 3 minima and went on from the lowest. As the cell repeats, its added Al and Ta atoms form endless rows of sites under 4.7 Å apart. Each functional relaxed the atoms and the lattice itself, and went on downhill wherever a vibration at Γ was unstable, alone or with a strain, whose stiffness was taken from the learned potential. So only distortions with this cell's period were tried. The film is a bulk cell with no surfaces, which can stretch and shear out of its plane. Its strain is counted from the stress-free cell's lattice in the same functional, with the shear that its dopants' order gives it, and is positive in tension. The electrode gives only its lattice, which is relaxed in that functional without spin. The misfit is between the two crystals' lattices, each averaged to its ideal phase's symmetry. Force constants are by central differences: along all 69 directions in PBEsol, and along the soft and polar ones (20 in r²SCAN+rVV10 and 14 in the LDA) in the others, with PBEsol's between the rest. Optical permittivities and Born charges are by perturbation theory, which VASP doesn't have for meta-GGAs. So each permittivity that is labelled r²SCAN+rVV10 has that functional's structure and forces, but PBEsol's optical part and Born charges on that structure. For fields of 1 MV/cm, the atoms are relaxed at fixed strain under the field's forces on their zero-field Born charges, with the symmetry that the field leaves. Gaps are on a finer mesh through Γ. A hybrid's is for the r²SCAN+rVV10 structure, as PBEsol's gap there plus the hybrid's change from it on a coarse mesh. The dielectric-dependent hybrid is PBE0 with its share of exact exchange set to 1 over PBEsol's mean optical permittivity there.", "definitions": "Permittivities are relative and at fixed strain, for one domain with classical ions at 0 K, and have no part from moving walls, hopping defects or carriers. a, b and c are the conventional axes of the ideal rutile structure, as this cell deforms them. Where it shears them, values along a, b and c are along the three perpendicular directions that lie nearest to them. A mean is a third of the trace. A numerical range is for every force constant being 0.1 eV/Å² stiffer or softer, and a permittivity is given as over a value where a direction that carries a dipole is too flat to resolve. The permittivity between two fields is the change in electric displacement over the change in field, each applied to the relaxed cell. An axis's soft mode is the lowest transverse vibration that gives at least a tenth of the ions' permittivity along it, or else the one that gives most. Where several give about a tenth, a slight change in the forces can change which that is. Even with no strain, a film's plane can split equal vibrations, and so their share. A negative frequency is an imaginary one. A polar distortion is one that allows a polarisation which the ions on their ideal sites wouldn't, and may be only a dopant's off-centring. Shifts are from the nearest ideal sites, less the anions' mean shift. Their polarisation has no part from the electrons, and includes that of the atoms that move around a dopant or vacancy, which isn't ferroelectricity. Space groups hold within 0.012 Å, and coordinations are Hoppe's effective ones. A cell's framework is the bonds of the cations on Ti's sites, up to 1.3 times each one's mean length. The cell counts as its phase while it keeps most of the ideal framework's bonds, gains few others, and keeps roughly its shape, so it may be tilted, distorted, or rebuilt around a dopant.", "known_errors": ["Against measurements, where the first method is judged by marks that were set beforehand. In these checks alone, a cell with any polar distortion counts as having a 1/ε of 0, since none of the measured crystals is ferroelectric.", "1/ε of rutile, anatase, SnO₂ and GeO₂ at room temperature, in r²SCAN+rVV10, PBEsol and the LDA: 7 values are off by a mean 27%, 31% and 21%, or with signs −23%, −31% and −19% (mark 20%). That misses.", "1/ε of rutile, titanates and BaZrO₃ under 50 K, in r²SCAN+rVV10, PBEsol and the LDA: 6 values are off by a mean 32%, 49% and 31%, or with signs −27%, −49% and −2.7% (mark 20%). That misses.", "1/ε between undoped oxides or their axes, in r²SCAN+rVV10, PBEsol and the LDA: 20 changes are off by 23%, 24% and 26% of their mean size (mark 50%); the sign is right in 20, 20 and 20 of 20 (mark 80%). That passes. Scored again afterwards, with each polar cell's own permittivity: 20 changes are off by 24%, 26% and 26% of their mean size; the sign is right in 20, 19 and 20 of 20.", "1/ε with doping or alloying, in rutile, perovskites and MgO, where Al in rutile has only a sign, in r²SCAN+rVV10, PBEsol and the LDA: 7 changes are off by 132%, 122% and 136% of their mean size (mark 50%); the sign is right in 8, 5 and 7 of 10 (mark 80%). That misses. Scored again afterwards, with each polar cell's own permittivity: 7 changes are off by 62%, 72% and 63% of their mean size; the sign is right in 8, 6 and 7 of 10.", "Anatase's soft mode under strain, with no measurement on strained rutile, in r²SCAN+rVV10, PBEsol and the LDA: 3 changes are off by 113%, 121% and 62% of their mean size (mark 50%); the sign is right in 3, 3 and 3 of 3 (mark 100%). That misses.", "SrTiO₃'s permittivity between ±1 MV/cm at room temperature, from a fit that is probably extrapolated, and which of two directions in rutile a field lowers more, in r²SCAN+rVV10, PBEsol and the LDA: 1 value is off by 39%, 54% and 17%, or with signs 39%, 54% and 17% (mark 30%); the sign is right in 1, 1 and 1 of 1 (mark 100%). That misses.", "Undoped oxides' soft modes at room temperature, in r²SCAN+rVV10, PBEsol and the LDA: 11 values are off by a mean 17%, 27% and 15%, or with signs −14%, −27% and −9% (mark 15%). That misses.", "Lattice constants from rutile to RuO₂, IrO₂ and SnO₂, in r²SCAN+rVV10, PBEsol and the LDA: 6 changes are off by 10%, 17% and 16% of their mean size (mark 20%); the sign is right in 6, 6 and 6 of 6 (mark 100%). That passes.", "Undoped oxides' lattice constants at room temperature, in r²SCAN+rVV10, PBEsol and the LDA: 12 values are off by a mean 0.2%, 0.3% and 1.2%, or with signs −0.2%, −0.3% and −1.2% (mark 0.5%). That passes.", "Undoped oxides' optical permittivity, which for the first method is PBEsol's on its structure, in r²SCAN+rVV10, PBEsol and the LDA: 7 values are off by a mean 15%, 16% and 15%, or with signs 15%, 16% and 15% (mark 10%). That misses.", "Undoped oxides' gaps, mostly optical ones, in HSE06, the dielectric-dependent hybrid, r²SCAN+rVV10, PBEsol and the LDA: 18 values are off by a mean 8%, 6%, 29%, 42% and 40%, or with signs −2.6%, 3.0%, −29%, −42% and −40% (mark 10%); 11 changes are off by 38%, 20%, 38%, 48% and 43% of their mean size (mark 50%); the sign is right in 10, 11, 10, 9 and 10 of 11 (mark 80%). That passes.", "Undoped rutile TiO₂ is much too soft here. Its permittivity in r²SCAN+rVV10 is about 270 along a and 440 along c, against a measured 90 and 167 at room temperature, and 115 and 251 at 4 K (Samara and Peercy). So it probably turns polar too readily with strain or dopants. In PBEsol even the stress-free crystal distorts, by its vibration at (½, ½, ¼), which the real one doesn't.", "A ferroelectric cell's permittivity is that of one frozen domain. So a dopant or strain that makes it more polar can lower it here, and yet raise it at room temperature, by bringing the Curie point nearer. No such permittivity has a check against measurements.", "A finer k-mesh moved a soft mode's force constant by up to 0.1 eV/Å² in rutile, anatase and SrTiO₃, which is about 3% of a permittivity of 100, and 30% of one of 1,000. Equivalent axes can differ by as much. Four cases were repeated whole on finer meshes, which moved their gaps by under 1%.", "In the first 63 repeats in Quantum ESPRESSO, with other potentials, PBEsol's 1/ε differed by a median 3%. Soft crystals differed more: KTaO₃'s permittivity was about 330 here and 2,500 there, and BaO's 109 and 75.", "A doped cell is one arrangement, and not an average over them. So the arrangement, and the cell's shape, can decide the sign of a change, and of a trend with the share.", "The learned potential slightly favours polar forms. Of the first 135 cells that were searched again from another seed, two ended lower, by 1 and 4 meV per formula unit. "], "doubts": ["Some of these results are doubtful; see the notes after them."], "static_permittivity_normal_to_the_film": {"r²SCAN+rVV10": 76.9, "PBEsol": 78.4, "LDA": 78.2}, "static_permittivity_along_a_b_c": {"r²SCAN+rVV10": [80.9, 80.9, 89.1], "PBEsol": [78.2, 85.0, 79.9], "LDA": [79.7, 79.7, 72.4]}, "mean_static_permittivity": {"r²SCAN+rVV10": 83.6, "PBEsol": 81.0, "LDA": 77.2}, "principal_static_permittivities": {"r²SCAN+rVV10": [52.3, 76.9, 122], "PBEsol": [40.4, 77.0, 126], "LDA": [37.0, 78.2, 116]}, "optical_permittivity_along_a_b_c": {"PBEsol on the r²SCAN+rVV10 structure": [6.28, 6.28, 6.66], "PBEsol": [6.19, 6.22, 6.43], "LDA": [6.33, 6.33, 6.57]}, "normal to the film": {"static_permittivity's_numerical_range": {"r²SCAN+rVV10": [71.4, 85.1], "PBEsol": [62.0, "no upper bound"], "LDA": [66.9, 117]}, "permittivity_between_fields_of_±1_MV_per_cm": {"r²SCAN+rVV10": 75.0, "PBEsol": 67.8, "LDA": 69.2}, "polarisation_gained_in_each_field_uC_per_cm2": {"r²SCAN+rVV10": [6.55, 6.55], "PBEsol": [5.47, 6.35], "LDA": [6.03, 6.03]}, "energy_stored_in_each_field_J_per_cm3": {"r²SCAN+rVV10": [3.25, 3.25], "PBEsol": [2.62, 2.88], "LDA": [2.87, 2.87]}}, "soft_mode_along_a_b_c_per_cm": {"r²SCAN+rVV10": [60, 60, 89], "PBEsol": [23, 23, 23], "LDA": [49, 49, 132]}, "its_share_of_the_ions'_permittivity": {"r²SCAN+rVV10": [0.16, 0.16, 0.16], "PBEsol": [0.11, 0.11, 0.11], "LDA": [0.15, 0.15, 0.45]}, "the_cell's_lowest_and_highest_optical_vibration_per_cm": {"PBEsol": [23, 848]}, "gap_eV": {"r²SCAN+rVV10": 2.42, "PBEsol": 2.1, "LDA": 2.07, "HSE06": 3.59, "dielectric-dependent hybrid": 3.46}, "dielectric-dependent_hybrid's_share_of_exact_exchange": 0.156, "space_group": {"r²SCAN+rVV10": "Cm, with a polar distortion", "PBEsol": "P1, with a polar distortion", "LDA": "Cm, with a polar distortion"}, "a_b_c_A": {"r²SCAN+rVV10": [4.599, 4.599, 3.201], "PBEsol": [4.609, 4.609, 3.211], "LDA": [4.567, 4.567, 3.192]}, "angles_deg": {"r²SCAN+rVV10": [90.0, 90.0, 94.1], "PBEsol": [90.1, 90.1, 94.3], "LDA": [90.0, 90.0, 94.4]}, "volume_per_formula_unit_A3": {"r²SCAN+rVV10": 33.76, "PBEsol": 34.01, "LDA": 33.19}, "mean_polar_shift_of_Ti_along_a_b_c_A": {"r²SCAN+rVV10": [-0.079, 0.079, -0.229], "PBEsol": [-0.068, 0.077, -0.277], "LDA": [-0.067, 0.067, -0.259]}, "polarisation_of_the_ions'_shifts_by_formal_charges_uC_per_cm2": {"r²SCAN+rVV10": 43.6, "PBEsol": 50.8, "LDA": 48.7}, "as_a_film": {"normal_along_a_b_c": [0.71, 0.71, 0.0], "electrode's_a_c_A": {"r²SCAN+rVV10": [4.747, 3.201], "PBEsol": [4.769, 3.211], "LDA": [4.724, 3.192]}, "strain_of_a_c_that_sets_the_plane_percent": {"r²SCAN+rVV10": [3.64, 8.25], "PBEsol": [3.85, 8.9], "LDA": [3.82, 8.99]}, "mean_stress_in_the_plane_GPa": {"r²SCAN+rVV10": 19.5, "PBEsol": 18.1, "LDA": 20.3}, "energy_over_the_stress-free_cell_meV_per_formula_unit": {"r²SCAN+rVV10": 309.0, "PBEsol": 308.7, "LDA": 344.2}}, "what_explains_them_in_r²SCAN+rVV10": {"by_element": {"Ti": {"mean_bond_A": 1.934, "shortest_bond_A": 1.77, "coordination": 4.7, "largest_shift_A": 0.41, "mean_PBEsol_born_charge_along_a_b_c_e": [5.6, 5.6, 5.93]}, "Al": {"mean_bond_A": 1.971, "shortest_bond_A": 1.9, "coordination": 5.8, "largest_shift_A": 0.1, "mean_PBEsol_born_charge_along_a_b_c_e": [3.68, 3.68, 4.19]}, "Ta": {"mean_bond_A": 1.966, "shortest_bond_A": 1.913, "coordination": 5.1, "largest_shift_A": 0.23, "mean_PBEsol_born_charge_along_a_b_c_e": [6.8, 6.8, 6.45]}, "O": {"largest_shift_A": 0.17, "mean_PBEsol_born_charge_along_a_b_c_e": [-2.75, -2.75, -2.89]}}, "framework's_bonds": {"ideal": 48, "lost": 1, "new": 0}, "valence_edge": {"over_the_mean_potential_at_the_oxygen_cores_eV": 122.65, "elements'_shares": {"O": 0.99}}, "conduction_edge": {"over_the_mean_potential_at_the_oxygen_cores_eV": 125.07, "elements'_shares": {"Ti": 0.91, "O": 0.05}}}, "changes": {"from": "rutile TiO₂ with 1 Al for Ti and 1 Ta for Ti in 8 formula units, in the lowest arrangement found, as a (110) film at 0% biaxial strain", "1000 over the static permittivity normal to the film": {"r²SCAN+rVV10": 6.0, "PBEsol": 5.7, "LDA": 5.8, "methods_agree_on_the_sign": "yes"}, "1000 over the mean static permittivity": {"r²SCAN+rVV10": 2.6, "PBEsol": 3.9, "LDA": 3.4, "methods_agree_on_the_sign": "yes"}, "the permittivity between fields of ±1 MV/cm normal to the film": {"r²SCAN+rVV10": -128.0, "PBEsol": -91.2, "LDA": -117.8, "methods_agree_on_the_sign": "yes"}, "the gap, in eV": {"r²SCAN+rVV10": 0.07, "PBEsol": 0.11, "LDA": 0.13, "HSE06": 0.03, "dielectric-dependent hybrid": 0.13, "methods_agree_on_the_sign": "yes"}}, "second_code": {"method": "PBEsol in Quantum ESPRESSO 7.5, with PseudoDojo's norm-conserving potentials at 100 Ry, on VASP's PBEsol structure and k-points. It has its own optical permittivity, Born charges and forces, with the ions free only along VASP's responses to fields. A negative inverse means that this structure is unstable there.", "1000_over_each_principal_static_permittivity": {"VASP": [8.0, 13.0, 24.7], "Quantum ESPRESSO": [8.1, 14.6, 24.1]}, "mean_optical_permittivity": {"VASP": 6.28, "Quantum ESPRESSO": 6.21}, "its_pressure_less_VASP's_GPa": -0.7}, "wholly_in_r²SCAN+rVV10": {"method": "The same structure and force constants, with r²SCAN+rVV10's own optical permittivity and Born charges, from finite fields on a k-mesh of their own. In tests in PBEsol, such meshes made the optical permittivity 2 to 3% too low.", "static_permittivity_along_a_b_c": [77.4, 77.4, 86.6], "optical_permittivity_along_a_b_c": [5.53, 5.53, 5.97]}, "r²SCAN+rVV10_structure": {"cell_A": [[4.432, 4.432, 0.001], [4.76, -4.76, 0.0], [-4.595, 0.165, -6.402]], "fractional_positions": {"Ti": "0.3796 0.8524 0.7593; 0.8867 0.3938 0.7733; 0.2636 0.2464 0.5273; 0.6316 0.1059 0.2632; 0.0261 0.0408 0.0523; 0.5116 0.4833 0.0231", "Al": "0.1267 0.6365 0.2534", "Ta": "0.7626 0.7698 0.5253", "O": "0.3782 0.1944 0.7564; 0.3629 0.5658 0.7257; 0.0480 0.7494 0.4823; 0.4342 0.7494 0.4823; 0.1172 0.3298 0.2344; 0.1257 0.9390 0.2514; 0.1928 0.5107 0.0000; 0.8700 0.0760 0.7399; 0.8601 0.6519 0.7203; 0.5471 0.2381 0.4865; 0.9394 0.2381 0.4865; 0.6202 0.4250 0.2403; 0.2953 0.9870 0.9854; 0.6901 0.9870 0.9854; 0.6231 0.8187 0.2462; 0.8072 0.5107 0.0000"}}, "notes_on_the_results": {"doubts": ["In PBEsol and the LDA a vibration that carries a dipole is so soft that the static permittivity normal to the film is uncertain by more than 20%.", "The functionals end in different space groups, which adds to their differences.", "The dopants have one of several orientations to the film, the same at every strain. In the stress-free cell, PBEsol's permittivity is 145 normal to this plane, and 105 to 145 over the planes that are equivalent without dopants or distortions.", "In r²SCAN+rVV10, PBEsol and the LDA the cell is polar, so its permittivity may be a frozen ferroelectric's, and far from that at room temperature."]}, "run_times": ["a search with the learned potential PET-MAD, 3 runs (12 to 24 atoms): 35 to 122 s each on 16 vCPUs (AMD EPYC).", "PBEsol permittivity and Born charges by perturbation theory in Quantum ESPRESSO (24 atoms): 3,304 s on 16 vCPUs (AMD EPYC).", "PBEsol forces on displaced atoms in Quantum ESPRESSO, 3 runs (24 atoms): 736 to 803 s each on 16 vCPUs (AMD EPYC)."]}